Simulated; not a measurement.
{"formula": "Sc5SbTe4", "space_group": "I4/m", "property": "optical response and colour of a metal", "method": {"name": "r²SCAN+rVV10", "program": "dft", "known_error": "In our tests on 21 metals, its reflectance near 633 nm missed the measured one by 4 percentage points in the median, but by 19 to 28 in copper, TiN and AuAl₂, and in an earlier test by 38 in VN."}, "notes": ["The spectrum is that of independent particles, without local fields or spin–orbit coupling. The free electrons' damping isn't calculated, but taken as 0.1 eV. The transitions between bands are smeared by 0.1 eV, and their lifetimes, which would smooth peaks and dips, are left out.", "A reflectance is a flat surface's at normal incidence, and the colour is that of its mirror reflection in daylight. They and ε are means over polarisations. The film is free-standing and has that mean ε, and the sunlight is AM1.5G. The sphere is far smaller than the wavelength, and a value for a range is a mean over photon energy. The dip is the lowest clear local minimum from 390 to 750 nm, and its place is only rough.", "The lowest plasmon is taken as the first energy at which ε₁ rises through zero with an ε₂ under 2, or under 5 if that zero is sharp. The strongest peak of energy loss can lie far higher. Over 8 eV ε₁ often grazes zero, so the plasmon can be many eV wide, and another zero could have counted. Its energy hasn't been tested against measurement."], "values": {"unscreened_plasma_energy_of_free_electrons_eV": 4.48, "least_unscreened_plasma_energy_over_polarisations_eV": 4.38, "polarisation_of_plasmon_and_onset": "none, as they are those of the mean ε", "lowest_plasmon_eV": 16.93, "interband_onset_eV": null, "reflectance_percent": {"450 nm": 30, "550 nm": 24, "633 nm": 24, "650 nm": 23}, "permittivity_at_633_nm": {"ε1": 3.6, "ε2": 5.0}, "dip_in_reflectance": {"wavelength_nm": 720, "reflectance_percent": 21}, "interband_ε2": {"0.5 eV": 9.5, "0.75 eV": 5.5, "1 eV": 4.3, "1.25 eV": 4.4, "1.5 eV": 3.6, "2 eV": 4.8, "3 eV": 7.6, "5 eV": 8.7}, "colour_CIELAB": {"L*": 57, "a*": 2, "b*": -8, "C*": 8}, "sunlight_absorbed_by_an_opaque_piece_percent": 56, "daylight_through_a_10_nm_film_percent": 59, "width_of_hyperbolic_range_eV": 0.0, "absorption_of_a_small_sphere_in_water_um2_per_um3": {"400 to 700 nm": 14, "700 to 1350 nm": 19}, "mean_interband_ε2_from_800_to_2500_nm": 5.0}, "structure": {"cell": {"a": 9.273, "c": 5.858}, "sites": [["Sc", "2a", 0, 0, 0], ["Sc", "8h", 0.2092, 0.4001, 0], ["Sb", "2b", 0, 0, 0.5], ["Te", "8h", 0.0968, 0.6976, 0]], "relaxed_in": "r²SCAN+rVV10", "starting_structure": "a calculated one from the Alexandria database"}, "ground_state": {"method": "r²SCAN+rVV10", "program": "dft", "energy_above_hull_meV_per_atom": 53, "magnetic_order": "none"}, "notes_on_the_results": {"notes": ["The free electrons' plasma energy is 4.48 eV (4.4 across c and 4.7 along c). The mean ε₁ first rises through zero at 1.59 eV, but with an ε₂ of 3.9 that is too damped to count as a plasmon. With such a loss a zero counts only if its width is under a fifth of its energy, and this one's width is 0.47 eV. The lowest zero that is sharp, or has little loss, is the plasmon at 16.93 eV.", "Up to 8 eV, the mean ε₂ of the transitions between bands has local peaks of 10 at 4.1 eV and 8.8 at 6.8 eV. It is already over 1 at 0.3 eV, the lowest energy that is looked at, so no onset is given. A clear window, in which it stays under 1 just above the plasmon, is looked for only where the plasmon lies under 5 eV.", "Between 0.5 and 5 eV, a small sphere of it in water absorbs with its most prominent peak at 1.44 eV, where its cross-section for each volume is 33 μm² per μm³ and ε is −2.8 + 4.4i for the polarisation that absorbs most. By 5 eV that cross-section has risen further, to 47. The sphere's plasmon needs ε₁ near −3.5 and a small ε₂."]}, "run_times": {"this_property": ["r²SCAN+rVV10 single point with independent-particle optics (10 atoms, 256 k-points, 95 empty bands, k·p interpolation between the k-points): 88 min on 4 vCPUs (Intel Xeon 6975P-C)."]}}